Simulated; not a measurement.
{"property": "capture of carriers at a defect's level", "host": "Hf₀.₅Zr₀.₅O₂ in hafnia's polar orthorhombic form, with Hf and Zr in alternate (001) planes", "formula": "HfZrO4", "space_group": "Pc", "defect": "Y on a site of Hf next to Y on a site of Zr", "symbol": "Y_Hf–Y_Zr", "level": "(-1/-2)", "series": ["Capture at the levels of Y_Hf–Y_Zr in Hf₀.₅Zr₀.₅O₂ in hafnia's polar orthorhombic form, with Hf and Zr in alternate (001) planes", "Capture at the (-1/-2) level of Y_Hf in Hf₀.₅Zr₀.₅O₂ in hafnia's polar orthorhombic form, with Hf and Zr in alternate (001) planes, alone and with a neighbouring defect", "Capture at the (-1/-2) level of Y_Zr in Hf₀.₅Zr₀.₅O₂ in hafnia's polar orthorhombic form, with Hf and Zr in alternate (001) planes, alone and with a neighbouring defect"], "method": "Every value is calculated by DFT, and not measured, in our plane-wave PAW DFT code. Each is under its method's name: the screened hybrid HSE06; DD-r²SCAN, which is r²SCAN with a share of 1/ε∞ = 0.205 of unscreened exact exchange; the middle-range hybrid HISS; or plain r²SCAN, whose gap is too narrow. The cell has 144 sites, on r²SCAN's lattice, with one mean-value k-point and smooth cutoffs centred on 510 eV (HSE06 and HISS) and 540 eV (DD-r²SCAN and r²SCAN). Each charge's start came from a search of many sites, shapes and spins in r²SCAN and HSE06, on an earlier build. HSE06 relaxed those starts. To find two states that a downhill path joins, one charge's structure is then given the other charge and relaxed. Each method relaxed both states at those spins, and followed each along the line through the minima, with closed shells kept unpolarised. Lower electronic states were searched for at both minima's structures, and not at the other points. The points take a looser SCF tolerance than the default, which moved a test's energy by under 0.2 meV. Where the carrier leaves its orbital on the defect, the difference of the two curves is extended as a straight line. Levels have Kumagai and Oba's correction (Phys. Rev. B 89, 195205), and count from that method's own band edges. The ions beyond the cell are added, as a second vibration that a point charge displaces, to the relaxation energies, Huang–Rhys factors, light, barriers and cross-sections. Cross-sections follow Alkauskas, Yan and Van de Walle (Phys. Rev. B 90, 075202), on each method's anharmonic curves. All take HSE06's electron–phonon coupling with the bands within 26 meV of the edge, uncorrected for the cell's charge, and a point charge's Sommerfeld factor at HSE06's harmonic mean mass. That analysis is by our own code. There is no spin–orbit coupling, dispersion term, vibrational entropy or narrowing of the gap by vibrations.", "lab_check": {"result": "This kind missed most of the marks that were set before it was compared with measurements. Only its levels passed. The figures are HSE06's, mostly for Si, Ge and GaN, and no gate oxide or silicon nitride was checked.", "levels": "Passed in HSE06 and DD-r²SCAN, and missed in the other two. 55 of 57 were found, and missed by 0.13 eV on average (10% of the gap), and by up to 0.67. DD-r²SCAN's missed by 0.13, HISS's by 0.18 and r²SCAN's by 0.28. Differences within a host missed by 0.14 eV, which is 90% of their mean size, though those over 0.2 eV had the right sign in 93% of pairs. The only three in oxides (Ga₂O₃ and ZnO) were all about 0.4 eV too shallow (34 to 71% of their depth). HSE06's gaps of GaN and AlN are 8% too narrow, and the other hybrids' 5 to 16% too wide. Oxides' gaps may be further off.", "relaxation_energies": "Missed. 20 were too large by 0.17 eV on average (53% of the measured mean), as an offset and not a factor, and the other hybrids' were larger still. In GaN about 0.07 eV of that comes from how the measured ones are defined. Changes within a host were good to 28%, and those over 0.1 eV had the right sign in 96% of pairs. Ten phonon energies were 37% too low, largely as they leave out the ions beyond the cell.", "light": "Missed. All 16 energies were too low, by 0.45 eV on average (17%; DD-r²SCAN's missed by 12% and HISS's by 11%) and by up to 1.3 in ZnO, though changes over 0.2 eV within a host all had the right sign. Ten widths in GaN were within 11% on average, but their order was unreliable.", "cross_sections": "Missed badly. 30 of 44 got a value. The 16 that release under three times their relaxation energy were off by a median factor of 10, and by up to 10⁵. The other 14 were off by a median factor of about 6,000, and by up to 10¹⁰ or more, nearly all too low, as were all 7 at attractive centres.", "barriers": "Missed. The cross-sections' own had a value for only 11, which missed by 0.02 eV on average, or as much as their size. Of the 16 classical barriers on the curves, 8 were under 0.1 eV, and the rest were 0.12 to 2.3 eV. So a high barrier or a small cross-section here doesn't show that the real capture is slow."}, "known_error": "A random sample, of 69 levels of 25 defects, was repeated in HSE06 in a cell about twice as large, at one k-point. In gaps over 2 eV the levels moved by 0.3% of the gap on average, the relaxation energies by 1.5% of their mean and the barriers by 5% of theirs. In narrower gaps those were 1.3%, 7% and 27%, the last mostly in a few cases. Cross-sections typically moved under twofold, but at worst by over 10⁵ (in Ge). By the later, fuller set of those repeats, about one in nine distances between the minima, and one in seven Huang–Rhys factors, moved by 10% or more. Searching 26 crossings in all coordinates changed their barriers by about 20% of their mean, and lowered 5 by over 0.1 eV. In a small cell, VASP's HSE06 repeated 172 sums of the two relaxation energies to 0.3% of their mean in the wider gaps, and to 0.5% in the narrower. In one more it ended in another electronic state, and was 55% higher. A barrier that rests on an extended curve is rough. Searching 61 defects again, with three times the random moves, found a lower state at 7 of their 183 stable charges (4%).", "definitions": "Q is the mass-weighted distance along the straight line from the higher charge's minimum (x = 0) to the lower's (x = 1). A charge's relaxation energy is its energy at the other's structure above its own minimum. Its phonon energy is from the cell's curvature along Q about that minimum, and its Huang–Rhys factor counts the phonons in its relaxation. A barrier on the curves is the least classical energy at which the two states meet, with the carrier at its band's edge. Tunnelling or a crossing off the line can make a real activation energy far lower, and a repulsive centre's field adds to it. Marcus's is (released − λ)²/4λ, for the mean relaxation energy λ, where the two are within twofold. A capture is inverted if it releases more than the final charge's relaxation energy. Light's energies are vertical ones, between the level and that band's edge. They're given where they lie in the gap and both charges keep the carrier on the defect, and don't show that it glows. A width is at half height, for a Gaussian. It takes one vibration along the line for all those in the cell, and so is narrower than they would give wherever soft and stiff ones both take part. A cross-section is for direct capture by many phonons alone, into one final structure, and is the coefficient over √(3kT/m), with the density-of-states mass. It leaves out capture through excited or hydrogen-like states, other vibrations, Auger capture and light, so a real one can be far larger. The carrier is taken to be in its band, though many oxides trap holes by themselves. A host's atom between the sites, with an empty site beside it, has sometimes just swung aside by about 1 Å, with its bonds whole. A small v is a vacancy.", "notes_with_values_in_HSE06_unless_they_name_another_method": ["In this host HSE06 traps a hole with no defect, about 0.35 eV from its band's edge. So a defect binds one only by as much as its level is deeper than that.", "Some of these results are doubtful; see the notes after them."], "band_gap_eV": {"HSE06": 5.62, "DD-r²SCAN": 6.33, "HISS": 6.49, "r²SCAN": 4.47}, "level_above_valence_band_eV": {"HSE06": 0.75, "DD-r²SCAN": 1.14, "HISS": 1.24, "r²SCAN": 0.16}, "distance_between_the_minima_u½Å": {"HSE06": 3.09, "DD-r²SCAN": 3.21, "HISS": 3.35, "r²SCAN": 2.5}, "longest_move_of_an_atom_Å": {"HSE06": 0.19, "DD-r²SCAN": 0.15, "HISS": 0.16, "r²SCAN": 0.17}, "part_of_each_relaxation_energy_from_ions_beyond_the_cell_eV": 0.29, "states": [{"charge": -1, "net_spin_μB": 1, "structure_in_HSE06": "One Y lies on a 7-fold site of Hf, with 7 O at 2.20 to 2.34 Å. One Y lies on a 7-fold site of Zr, with 8 O at 2.15 to 2.98 Å. Those two atoms are 3.86 Å apart.", "relaxation_is_a_rough_one_from_an_extended_curve_in": "HSE06, DD-r²SCAN and r²SCAN", "relaxation_energy_eV": {"HSE06": 0.98, "DD-r²SCAN": 1.12, "HISS": 1.28, "r²SCAN": 0.57}, "phonon_energy_meV": {"HSE06": 27, "DD-r²SCAN": 28, "HISS": 28, "r²SCAN": 22}, "Huang_Rhys_factor": {"HSE06": 29.0, "DD-r²SCAN": 34.0, "HISS": 38.0, "r²SCAN": 17.0}}, {"charge": -2, "net_spin_μB": 0, "structure_in_HSE06": "One Y lies on a 7-fold site of Hf, with 7 O at 2.17 to 2.33 Å. One Y lies on a 7-fold site of Zr, with 7 O at 2.16 to 2.37 Å. Those two atoms are 3.84 Å apart.", "relaxation_energy_eV": {"HSE06": 1.36, "DD-r²SCAN": 1.38, "HISS": 1.45, "r²SCAN": 0.97}, "phonon_energy_meV": {"HSE06": 31, "DD-r²SCAN": 30, "HISS": 30, "r²SCAN": 30}, "Huang_Rhys_factor": {"HSE06": 38.0, "DD-r²SCAN": 40.0, "HISS": 42.0, "r²SCAN": 26.0}}], "electron_capture": {"reaction": "Y_Hf–Y_Zr(-1) + e⁻ → Y_Hf–Y_Zr(-2)", "centre": "repulsive", "energy_released_eV": {"HSE06": 4.87, "DD-r²SCAN": 5.19, "HISS": 5.26, "r²SCAN": 4.31}, "barrier_on_the_curves_eV": {"HISS": "over 2.5"}, "Marcus's_barrier_eV": {"HSE06": "over 2.5", "DD-r²SCAN": "over 2.5", "HISS": "over 2.5", "r²SCAN": "over 2.5"}, "emitted_light_eV": {"HSE06": 3.51, "DD-r²SCAN": 3.82, "HISS": 3.8, "r²SCAN": 3.34}, "its_width_at_0_K_eV": {"HSE06": 0.58, "DD-r²SCAN": 0.57, "HISS": 0.57, "r²SCAN": 0.54}, "doubts_on_the_cross_section": "In HSE06 the capture releases over three times its relaxation energy, where one vibration gives far too little, and other routes usually take over. The coupling along the line is very weak, as it is where symmetry forbids it, so other vibrations, or a band just past the edge, may carry the capture.", "direct_multiphonon_cross_section_at_300_K_cm²": {"HSE06": "under 1e-24", "DD-r²SCAN": "under 1e-24", "HISS": "under 1e-24", "r²SCAN": "under 1e-24"}, "in_HSE06": {"coupling_eV_per_u½Å": 0.0029, "coupling_taken_at": "Y_Hf–Y_Zr(-1)", "Sommerfeld_factor_at_300_K": 0.015}}, "hole_capture": {"reaction": "Y_Hf–Y_Zr(-2) + h⁺ → Y_Hf–Y_Zr(-1)", "centre": "attractive", "energy_released_eV": {"HSE06": 0.75, "DD-r²SCAN": 1.14, "HISS": 1.24, "r²SCAN": 0.16}, "barrier_rests_on_an_extended_curve_in": "HSE06, DD-r²SCAN, HISS and r²SCAN", "barrier_on_the_curves_eV": {"HSE06": 0.02, "DD-r²SCAN": 0.0, "HISS": 0.0, "r²SCAN": 0.08}, "Marcus's_barrier_eV": {"HSE06": 0.04, "DD-r²SCAN": 0.0, "HISS": 0.0, "r²SCAN": 0.12}, "absorbed_light_that_frees_the_carrier_eV": {"HSE06": 2.11, "DD-r²SCAN": 2.51, "HISS": 2.69, "r²SCAN": 1.13}, "doubts_on_the_cross_section": "A value over 1.7e-14 cm² passes what s-wave scattering allows at 300 K, so it only shows that the capture is very fast.", "direct_multiphonon_cross_section_at_300_K_cm²": {"HSE06": 5.6e-13, "DD-r²SCAN": 1.1e-12, "HISS": 9.4e-13, "r²SCAN": 4.4e-14}, "its_range_among_the_hybrids_in_decades": 0.3, "in_HSE06": {"coupling_eV_per_u½Å": 0.041, "coupling_taken_at": "Y_Hf–Y_Zr(-1)", "Sommerfeld_factor_at_300_K": 18.0, "coefficient_at_300_K_cm³_per_s": 4.2e-06, "cross_section_cm²": {"150 K": 1.2e-12, "450 K": 3.6e-13}, "its_activation_energy_near_300_K_eV": -0.03}}, "agreement_between_methods": {"the_level_lies": {"in the gap's lower half": "HSE06, DD-r²SCAN, HISS and r²SCAN"}, "the_lower_barrier_on_the_curves_is": {"the hole's": "HSE06, DD-r²SCAN, HISS and r²SCAN"}, "the_electron's_capture_is": {"inverted": "HSE06, DD-r²SCAN, HISS and r²SCAN"}, "the_hole's_capture_is": {"not inverted": "HSE06, HISS and r²SCAN", "inverted": "DD-r²SCAN"}, "range_of_λ_among_the_hybrids_as_percent_of_its_mean": 15}, "atoms_in_HSE06": {"orbital_that_takes_the_carrier": "By Löwdin's projections at x = 0.5 and one k-point, which can make like atoms differ, it has 51% on O13 (mostly p), 21% on O14 (mostly p) and 8% on O3 (mostly p), and 7% on the half of the atoms that is furthest from the defect.", "bonds_and_near_distances_that_change_most_Å_from_-1_to_-2": ["O13–O14 2.37 → 2.68", "O14–Hf3 2.273 → 2.124", "O13–Hf2 2.124 → 2.011", "O3–Y2 2.979 → 3.087", "O13–Y2 2.380 → 2.274", "O13–Hf1 2.165 → 2.072", "O15–Hf2 2.131 → 2.223"], "columns": "atom | place at x = 0, in Å from the defect's middle | move to x = 1, in Å | moments at x = 0 and 1, in μB | Bader charges likewise", "nearest_atoms": ["Y1 | 1.43 0.00 1.29 | 0.02 0.00 0.00 | 0.00 0.00 | 2.27 2.27", "Y2 | -1.43 0.00 -1.29 | -0.01 0.01 0.06 | 0.01 0.00 | 2.27 2.27", "O1 | -0.56 1.78 -2.12 | 0.00 0.01 0.03 | 0.00 0.00 | -1.38 -1.38", "O2 | -0.11 -1.15 0.03 | 0.02 -0.01 0.00 | 0.00 0.00 | -1.40 -1.40", "O3 | 0.36 1.69 0.38 | 0.14 0.06 0.04 | 0.05 0.00 | -1.37 -1.40", "O4 | 0.03 -1.09 2.63 | 0.01 0.01 0.00 | 0.00 0.00 | -1.39 -1.39", "O5 | 3.25 1.06 0.48 | 0.03 -0.01 0.00 | 0.00 0.00 | -1.38 -1.38", "O6 | -2.59 -1.45 -2.58 | 0.00 0.01 0.01 | 0.00 0.00 | -1.41 -1.41", "O7 | -3.29 1.04 -2.08 | -0.02 0.00 0.02 | 0.01 0.00 | -1.36 -1.37", "O8 | 2.05 1.02 3.22 | 0.00 -0.01 0.01 | 0.00 0.00 | -1.37 -1.37", "O9 | 2.62 -1.46 -0.04 | 0.01 0.00 0.00 | 0.00 0.00 | -1.40 -1.40", "O10 | 0.17 -1.08 -2.58 | 0.01 0.00 0.00 | 0.00 0.00 | -1.39 -1.39", "O11 | 2.77 -1.42 2.58 | 0.01 0.00 0.01 | 0.00 0.00 | -1.39 -1.39", "O12 | -2.77 -1.38 0.07 | -0.01 -0.03 0.00 | 0.00 0.00 | -1.39 -1.39", "O13 | -2.23 1.15 0.64 | 0.14 -0.12 0.06 | 0.63 0.00 | -0.98 -1.39", "Hf1 | -3.83 -0.12 1.34 | 0.06 0.10 -0.04 | 0.00 0.00 | 2.76 2.77", "Hf2 | -1.10 2.83 1.28 | -0.04 -0.12 -0.02 | 0.00 0.00 | 2.76 2.76", "O14 | -4.54 1.63 0.55 | -0.14 0.03 0.00 | 0.24 0.00 | -1.25 -1.39", "O15 | 0.11 4.06 2.54 | -0.01 -0.01 0.00 | 0.00 0.00 | -1.39 -1.40", "Hf3 | -6.40 2.70 1.30 | 0.00 -0.02 -0.02 | 0.01 0.00 | 2.77 2.77"]}, "curves_in_HSE06": {"columns": "x | Q in u½Å | the cell's energy in eV above its own minimum, of Y_Hf–Y_Zr(-1) | of Y_Hf–Y_Zr(-2). Brackets mark a point that the curve leaves out, as one charge's electrons are changing their state there or before it, and a dash one that wasn't obtained.", "points": ["-1.63 | -5.04 | 2.617 | 7.565", "-1.22 | -3.76 | 1.412 | 5.360", "-0.81 | -2.52 | 0.612 | 3.565", "-0.42 | -1.28 | 0.154 | 2.159", "0.00 | 0.00 | 0.000 | 1.075", "0.25 | 0.77 | 0.052 | 0.604", "0.50 | 1.54 | 0.197 | 0.269", "0.75 | 2.32 | 0.407 | 0.067", "1.00 | 3.09 | (0.585) | 0.000", "1.36 | 4.20 | (0.725) | 0.141", "1.75 | 5.39 | – | 0.602", "2.14 | 6.59 | – | 1.403", "2.54 | 7.85 | – | 2.604"]}, "host_crystal": {"primitive_cell_Å": ["0.0000 5.0511 0.0000", "-0.0077 0.0000 5.0781", "5.2654 0.0000 -0.0080"], "supercell_matrix": [[-2, 1, -1], [1, -2, -1], [-1, -2, 1]], "nearest_image_Å": 12.5, "means_over_directions_in_r²SCAN": {"optical_permittivity": 4.88, "static_permittivity": 23.6, "mean_longitudinal_optical_phonon_meV": 83}, "masses_of_one_band_and_valley_in_HSE06": {"electron": {"density_of_states": 1.8, "harmonic_mean": 1.8}, "hole": {"density_of_states": 2.5, "harmonic_mean": 1.7}}}, "notes_on_the_results": {"notes_with_values_in_HSE06_unless_they_name_another_method": ["Y_Hf–Y_Zr(-1) is never the lowest charge (a negative U), by at least 0.33 eV: 0 and -2 are equal at 1.05 eV from the valence band's edge.", "This Y_Hf–Y_Zr(-2) lies 0.03 eV above the lowest that was found at that charge. The level between the two charges' lowest states is at 0.73 eV from the valence band's edge.", "In the search for starts this pair at -2 lay above its separated parts at every Fermi level, so there it isn't bound, and would last only while they can't move.", "In HISS the carrier changes its orbital on the defect between the minima. The curves keep to one orbital, so barriers beyond that change are less sure."]}, "run_times": ["HSE06 relaxation and search for lower electronic states in our DFT code, 3 runs (144 atoms): 26 to 38 s each on one H100.", "HSE06 in our DFT code: both charges' relaxations, the points of both curves, and the searches for lower electronic states (144 atoms): 252 s on one H100.", "HSE06 relaxation of the perfect supercell, and band edges in the primitive cell, in our DFT code (144 atoms): 24 s on one H200.", "HSE06 electron–phonon couplings with the band edges in our DFT code (144 atoms): 176 s on one H100.", "DD-r²SCAN in our DFT code: both charges' relaxations, the points of both curves, and the searches for lower electronic states (144 atoms): 256 s on one H100.", "DD-r²SCAN relaxation of the perfect supercell, and band edges in the primitive cell, in our DFT code (144 atoms): 24 s on one H200.", "HISS in our DFT code: both charges' relaxations, the points of both curves, and the searches for lower electronic states (144 atoms): 293 s on one H100.", "HISS relaxation of the perfect supercell, and band edges in the primitive cell, in our DFT code (144 atoms): 34 s on one H200.", "r²SCAN in our DFT code: both charges' relaxations, the points of both curves, and the searches for lower electronic states (144 atoms): 879 s on 32 vCPUs (Intel Xeon 6975P-C).", "r²SCAN relaxation of the perfect supercell, and band edges in the primitive cell, in our DFT code (144 atoms): 17 s on 32 vCPUs (AMD EPYC)."]}